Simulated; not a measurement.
{"material": "Na on InGaAs₂(001)", "family": "semiconductors under one contact", "design": {"semiconductor": "InGaAs2", "face": "(001)", "contact": "Na"}, "name": "Na on InGaAs₂(001)", "semiconductor": "InGaAs2", "semiconductor_face": "(001)", "contact": "Na", "contact_structure": "bcc", "contact_space_group": "Im-3m", "spin": "none, so any magnetic order is left out", "terminating_element": null, "segregated_element": null, "method": "Periodic cells of alternating semiconductor and contact, each with two interfaces and its own orientation of the contact, which takes the strain. The learned potential PET-MAD chose each cell's endings and arrangement. Our DFT code then relaxed all but the semiconductor's middle in r²SCAN (PAW, 480 eV). A barrier joins r²SCAN's Fermi level to the bulk's HSE06 band edges through the electrostatic potential in that middle, with spin–orbit coupling in the valence edge. It and the interface energy are means of the cell's two interfaces. The interface energy is against the bulk semiconductor and the strained contact, whose strain energy is the learned potential's, at the chemical potentials given, which are in the middle of any range that is left free, and against the pure element for any added atoms. That with no reservoir has each cell at the potentials that favour it least, of those that the two crystals allow with the difference between the two mixed elements held as given. A relaxation has settled once its forces are under 0.12 eV/Å and the next step promises under 0.03 eV, or once they are under 0.35 eV/Å and two steps have gained under 0.03 eV.", "check_against_measurements": {"summary": "The calculated electron barriers were compared with 84 published values, for cleanly laid metals and a few silicides on 16 semiconductors, and their difference between two semiconductors under one contact was 0.42 eV off (root mean square), or 0.38 eV without two partly finished cases. Diamond, SiC, GaN and ZnO were then set aside, as their barriers had been 0.6 to 1.2 eV off in separate checks of changing the contact, and on the other eleven it was 0.30 eV off, against 0.58 eV for predicting none, with barriers that were 0.16 eV too low on average, and nearly 0.4 eV on ZnS, ZnTe and CdTe. The difference between two contacts on one III–V crystal was worse than predicting none, and so was that between two nitrides or other such compounds on Si or Ge. On Ge, counting a later comparison, six of the seven contacts that were calculated under 0.35 eV measure 0.49 to 0.60. The ordered alloys, InAs, GaSb, AlSb, AlP, BP, BAs, BeTe, CdSe, the polar faces of CdS, compound contacts on any of these but Si and Ge, hole barriers, interface energies and the effect of changing the face are unchecked.", "properties": {"electron barrier": {"bar": "missed, with an error in a change of 0.42 eV, against a bar of 0.40 and 1.50 for predicting no change, once two partly finished cases are counted", "least_change_taken_as_resolved": "0.45 eV"}}, "failed": {"a barrier's change between two contacts on one III–V crystal": "an error in a change of 0.22 eV, against a bar of 0.40 and 0.17 for predicting no change", "a barrier's change between two nitrides or other such compounds on Si or Ge": "an error in a change of 0.36 eV, against a bar of 0.40 and 0.26 for predicting no change"}}, "notes": ["arsenic's chemical potential is against its layers as r²SCAN relaxed them, which lie much further apart than in grey arsenic", "every interface is clean and at 0 K; the search lets the outer 3 to 4 Å of each crystal mix, which for a reactive metal can take up most or all of the contact, as that may be only 11 Å thick", "the search is short and can miss the lowest arrangement, and the barriers have no image lowering or band bending", "the k-mesh is shifted to leave out the zone's centre, so states at a band's very edge aren't sampled; a negative barrier means that the Fermi level lies in the band, and its size is rough", "VASP supplied the band edges' small steps from the k-mesh to the true extrema, and the spin–orbit shift", "the two mixed elements' chemical potentials differ as the energies of formation of InAs and GaAs do, or as nearly as the contact allows", "InGaAs₂ is an ordered crystal, which stands for the alloy with equal parts"], "caution": "Some of these results are doubtful; see the notes after them.", "electron_barrier_eV": -0.22, "hole_barrier_eV": 0.73, "hse06_band_gap_eV": 0.52, "interface_energy_J_per_m2": -0.75, "interface_energy_with_no_reservoir_J_per_m2": -0.55, "values_are": "means over the cells", "cells_without_a_result": 0, "barrier_standard_error_eV": 0.15, "barrier_standard_error_is": "from the difference between a cell's two interfaces", "chemical_potentials_against_the_elements_eV": {"In": -0.36, "Ga": -0.49, "As": -0.36, "Na": 0.0}, "cells": [{"contact_face": "(110)", "contact_strains_percent": [4.3, -1.6], "area_angstrom2": 103.5, "formula": "As54Ga24In23Na37", "electron_barrier_eV": -0.15, "hole_barrier_eV": 0.67, "interface_energy_J_per_m2": -0.85, "rough_electron_barriers_at_the_semiconductors_upper_and_lower_faces_from_the_field_in_its_middle_eV": [0.18, -0.49], "depth_of_the_deepest_atom_whose_bonding_differs_from_the_bulks_angstrom": 4.4, "k_mesh": [4, 2, 1], "largest_force_eV_per_angstrom": 0.115, "relaxation_settled": true, "thickest_mixed_layer_angstrom": 7.2, "contact_atoms": 37, "contact_atoms_over_3.6_angstrom_from_the_semiconductors": 0, "structure_from_the_learned_potential": {"lattice_angstrom": [[8.308, 0.0, 0.0], [0.0, 12.462, 0.0], [-1.567, 3.336, 35.053]], "species": ["As", "As", "Na", "Na", "Na", "Na", "Na", "Na", "In", "As", "As", "As", "Na", "As", "Na", "Na", "Na", "Na", "Na", "In", "Na", "Na", "In", "Na", "As", "As", "As", "As", "As", "Na", "In", "In", "Ga", "Ga", "Ga", "Ga", "Ga", "Ga", "As", "As", "As", "As", "As", "As", "In", "In", "In", "In", "In", "In", "As", "As", "As", "As", "As", "As", "Ga", "Ga", "Ga", "Ga", "Ga", "Ga", "As", "As", "As", "As", "As", "As", "In", "In", "In", "In", "In", "In", "As", "As", "As", "As", "As", "As", "Ga", "Ga", "Ga", "Ga", "Ga", "Ga", "As", "As", "As", "As", "As", "As", "In", "In", "In", "In", "In", "In", "As", "As", "As", "As", "As", "As", "Na", "Ga", "Ga", "Ga", "Ga", "Ga", "Na", "Ga", "As", "Na", "Na", "As", "As", "As", "As", "Na", "Na", "Na", "Na", "As", "Na", "Na", "Na", "Na", "Na", "As", "Na", "Na", "Na", "Na", "Na", "Na", "Na", "Na"], "cartesian_positions_angstrom": [[4.345, 4.356, -15.469], [-0.617, 9.04, -14.327], [1.424, 6.627, -14.679], [6.55, 6.426, -13.67], [-0.442, -0.431, -15.046], [1.664, 3.046, -15.201], [6.595, 3.152, -14.019], [5.122, 10.589, -14.358], [1.826, 9.929, -14.314], [6.154, 0.517, -12.782], [3.602, 8.296, -13.338], [0.566, 4.501, -12.836], [7.542, 10.622, -11.752], [2.438, 12.446, -14.818], [3.385, 5.382, -12.919], [0.525, 1.515, -12.451], [3.758, 2.002, -13.069], [0.972, 7.351, -11.6], [3.659, 11.327, -11.936], [6.06, 0.808, -10.149], [4.699, 8.179, -10.737], [6.996, 4.106, -10.597], [2.149, 0.708, -9.916], [1.955, 4.036, -10.141], [7.921, 10.283, -8.785], [3.766, 6.186, -8.851], [0.36, 6.212, -8.774], [4.131, 2.249, -8.883], [-0.048, 1.935, -8.852], [2.294, 10.454, -8.231], [5.229, 10.652, -8.926], [6.215, 6.262, -8.144], [-0.092, -0.078, -7.336], [8.376, 4.028, -7.366], [8.426, 8.343, -7.31], [4.158, 12.66, -7.379], [4.034, 4.146, -7.34], [4.18, 8.412, -7.506], [6.195, 0.036, -5.924], [6.218, 4.184, -6.035], [6.259, 8.234, -5.998], [2.041, 12.472, -5.977], [2.048, 4.119, -5.907], [2.183, 8.336, -5.954], [6.231, 10.385, -4.323], [6.231, 2.077, -4.323], [6.231, 6.231, -4.323], [2.077, 10.385, -4.323], [2.077, 2.077, -4.323], [2.077, 6.231, -4.323], [0.0, 10.385, -2.726], [8.308, 2.077, -2.726], [8.308, 6.231, -2.726], [4.154, 10.385, -2.726], [4.154, 2.077, -2.726], [4.154, 6.231, -2.726], [0.0, 0.0, -1.363], [8.308, 4.154, -1.363], [8.308, 8.308, -1.363], [4.154, 12.462, -1.363], [4.154, 4.154, -1.363], [4.154, 8.308, -1.363], [6.231, 0.0, 0.0], [6.231, 4.154, 0.0], [6.231, 8.308, 0.0], [2.077, 12.462, 0.0], [2.077, 4.154, 0.0], [2.077, 8.308, 0.0], [6.231, 10.385, 1.597], [6.231, 2.077, 1.597], [6.231, 6.231, 1.597], [2.077, 10.385, 1.597], [2.077, 2.077, 1.597], [2.077, 6.231, 1.597], [0.0, 10.385, 3.195], [8.308, 2.077, 3.195], [8.308, 6.231, 3.195], [4.154, 10.385, 3.195], [4.154, 2.077, 3.195], [4.154, 6.231, 3.195], [0.0, 0.0, 4.557], [8.308, 4.154, 4.557], [8.308, 8.308, 4.557], [4.154, 12.462, 4.557], [4.154, 4.154, 4.557], [4.154, 8.308, 4.557], [6.238, 0.061, 5.897], [6.213, 4.074, 5.924], [6.238, 8.295, 5.935], [2.082, 12.488, 5.916], [2.082, 4.153, 5.932], [2.072, 8.294, 5.949], [6.413, 10.463, 7.429], [2.081, 10.42, 7.506], [6.166, 6.144, 7.464], [2.122, 2.088, 7.551], [1.956, 6.202, 7.562], [6.269, 2.049, 7.625], [4.269, 10.438, 8.988], [0.078, 2.068, 9.192], [4.172, 2.055, 9.211], [4.08, 6.285, 9.18], [8.162, 6.118, 9.154], [0.069, 10.314, 9.164], [6.511, 8.296, 9.794], [8.345, -0.06, 10.402], [4.32, -0.108, 10.541], [3.787, 8.52, 10.432], [-0.084, 4.128, 10.58], [4.204, 4.163, 10.57], [1.62, 6.827, 11.123], [2.402, 9.463, 12.216], [2.186, 12.023, 12.003], [7.23, 6.724, 12.619], [7.716, 10.042, 12.095], [6.393, 0.078, 11.995], [2.068, 4.126, 12.018], [6.233, 4.106, 12.189], [5.079, 8.611, 12.588], [0.173, 2.019, 12.648], [4.101, 2.052, 12.632], [4.527, 11.2, 13.499], [4.127, 5.991, 12.823], [1.012, 8.382, 14.062], [1.25, 5.335, 14.5], [1.794, 11.278, 15.038], [3.661, 8.466, 15.046], [6.735, 9.367, 15.002], [6.523, 0.525, 14.916], [4.555, 10.923, 16.398], [5.99, 4.379, 15.544], [4.024, 1.233, 17.112], [6.721, 11.769, 18.019], [5.099, 8.349, 18.002], [3.017, 4.87, 18.718], [0.456, 2.474, 17.439], [3.037, 10.71, 18.98], [1.235, 8.174, 17.101]]}, "structure_relaxed_in_r2scan": {"lattice_angstrom": [[8.308, 0.0, 0.0], [0.0, 12.462, 0.0], [-1.519, 3.418, 35.141]], "species": ["As", "As", "Na", "Na", "Na", "Na", "Na", "Na", "In", "As", "As", "As", "Na", "As", "Na", "Na", "Na", "Na", "Na", "In", "Na", "Na", "In", "Na", "As", "As", "As", "As", "As", "Na", "In", "In", "Ga", "Ga", "Ga", "Ga", "Ga", "Ga", "As", "As", "As", "As", "As", "As", "In", "In", "In", "In", "In", "In", "As", "As", "As", "As", "As", "As", "Ga", "Ga", "Ga", "Ga", "Ga", "Ga", "As", "As", "As", "As", "As", "As", "In", "In", "In", "In", "In", "In", "As", "As", "As", "As", "As", "As", "Ga", "Ga", "Ga", "Ga", "Ga", "Ga", "As", "As", "As", "As", "As", "As", "In", "In", "In", "In", "In", "In", "As", "As", "As", "As", "As", "As", "Na", "Ga", "Ga", "Ga", "Ga", "Ga", "Na", "Ga", "As", "Na", "Na", "As", "As", "As", "As", "Na", "Na", "Na", "Na", "As", "Na", "Na", "Na", "Na", "Na", "As", "Na", "Na", "Na", "Na", "Na", "Na", "Na", "Na"], "cartesian_positions_angstrom": [[4.374, 4.303, -15.508], [-0.595, 8.998, -14.176], [1.361, 6.606, -14.786], [6.47, 6.401, -13.778], [-0.446, -0.436, -15.064], [1.688, 3.076, -15.243], [6.648, 3.141, -14.122], [5.137, 10.549, -14.46], [1.822, 9.907, -14.279], [6.183, 0.568, -12.818], [3.624, 8.232, -13.481], [0.57, 4.478, -12.839], [7.463, 10.607, -11.713], [2.438, 12.412, -14.8], [3.348, 5.354, -13.038], [0.578, 1.461, -12.501], [3.791, 2.014, -13.172], [0.914, 7.331, -11.718], [3.716, 11.352, -11.984], [6.154, 0.766, -10.182], [4.597, 8.124, -10.858], [6.982, 3.965, -10.67], [2.227, 0.761, -9.914], [1.962, 4.065, -10.15], [7.894, 10.313, -8.752], [3.717, 6.22, -8.8], [0.378, 6.241, -8.764], [4.228, 2.279, -8.902], [0.006, 1.952, -8.812], [2.277, 10.405, -8.324], [5.182, 10.573, -9.103], [6.202, 6.265, -8.285], [-0.074, -0.081, -7.293], [8.387, 4.044, -7.356], [8.394, 8.368, -7.278], [4.203, 12.57, -7.46], [4.055, 4.141, -7.338], [4.201, 8.453, -7.448], [6.185, 0.041, -5.916], [6.226, 4.178, -6.016], [6.266, 8.252, -5.957], [2.086, 12.469, -5.973], [2.064, 4.132, -5.898], [2.163, 8.33, -5.926], [6.231, 10.385, -4.323], [6.231, 2.077, -4.323], [6.231, 6.231, -4.323], [2.077, 10.385, -4.323], [2.077, 2.077, -4.323], [2.077, 6.231, -4.323], [0.0, 10.385, -2.726], [8.308, 2.077, -2.726], [8.308, 6.231, -2.726], [4.154, 10.385, -2.726], [4.154, 2.077, -2.726], [4.154, 6.231, -2.726], [0.0, 0.0, -1.363], [8.308, 4.154, -1.363], [8.308, 8.308, -1.363], [4.154, 12.462, -1.363], [4.154, 4.154, -1.363], [4.154, 8.308, -1.363], [6.231, 0.0, 0.0], [6.231, 4.154, 0.0], [6.231, 8.308, 0.0], [2.077, 12.462, 0.0], [2.077, 4.154, 0.0], [2.077, 8.308, 0.0], [6.231, 10.385, 1.597], [6.231, 2.077, 1.597], [6.231, 6.231, 1.597], [2.077, 10.385, 1.597], [2.077, 2.077, 1.597], [2.077, 6.231, 1.597], [0.0, 10.385, 3.195], [8.308, 2.077, 3.195], [8.308, 6.231, 3.195], [4.154, 10.385, 3.195], [4.154, 2.077, 3.195], [4.154, 6.231, 3.195], [0.0, 0.0, 4.557], [8.308, 4.154, 4.557], [8.308, 8.308, 4.557], [4.154, 12.462, 4.557], [4.154, 4.154, 4.557], [4.154, 8.308, 4.557], [6.24, 0.055, 5.896], [6.215, 4.073, 5.916], [6.239, 8.302, 5.927], [2.082, 12.48, 5.919], [2.084, 4.153, 5.922], [2.071, 8.3, 5.938], [6.438, 10.458, 7.451], [2.089, 10.409, 7.53], [6.165, 6.148, 7.465], [2.128, 2.089, 7.553], [1.951, 6.208, 7.557], [6.271, 2.047, 7.63], [4.286, 10.423, 8.985], [0.081, 2.058, 9.18], [4.176, 2.045, 9.207], [4.073, 6.291, 9.156], [8.169, 6.122, 9.145], [0.085, 10.295, 9.188], [6.5, 8.277, 9.841], [8.365, -0.068, 10.42], [4.342, -0.129, 10.55], [3.743, 8.505, 10.442], [-0.074, 4.121, 10.565], [4.178, 4.172, 10.546], [1.538, 6.874, 11.183], [2.438, 9.469, 12.252], [2.201, 12.048, 12.007], [7.202, 6.736, 12.734], [7.69, 10.033, 12.138], [6.414, 0.1, 11.994], [2.064, 4.148, 12.006], [6.218, 4.14, 12.119], [5.09, 8.636, 12.587], [0.239, 2.005, 12.7], [4.1, 2.05, 12.614], [4.549, 11.221, 13.537], [4.107, 6.028, 12.811], [1.029, 8.384, 14.045], [1.343, 5.308, 14.568], [1.756, 11.264, 15.036], [3.688, 8.477, 15.043], [6.766, 9.347, 15.094], [6.637, 0.45, 14.98], [4.539, 10.938, 16.419], [5.918, 4.176, 15.209], [3.727, 1.284, 16.713], [6.514, 11.979, 18.146], [5.132, 8.382, 18.0], [3.078, 4.878, 18.682], [0.429, 2.568, 17.512], [2.946, 10.728, 18.91], [1.275, 8.172, 17.117]]}}, {"contact_face": "(100)", "contact_strains_percent": [-1.6, -1.6], "area_angstrom2": 86.3, "formula": "As47Ga19In20Na36", "electron_barrier_eV": -0.17, "hole_barrier_eV": 0.69, "interface_energy_J_per_m2": -0.8, "k_mesh": [4, 4, 1], "largest_force_eV_per_angstrom": 0.063, "relaxation_settled": true, "thickest_mixed_layer_angstrom": 5.2, "contact_atoms": 36, "contact_atoms_over_3.6_angstrom_from_the_semiconductors": 9, "structure_from_the_learned_potential": {"lattice_angstrom": [[4.154, 8.308, 0.0], [-8.308, 4.154, 0.0], [0.305, -4.421, 37.537]], "species": ["Na", "As", "Na", "Na", "As", "Na", "Na", "Na", "Na", "As", "In", "As", "Na", "As", "As", "Na", "Na", "In", "In", "In", "In", "Na", "As", "As", "As", "As", "As", "Ga", "Ga", "Ga", "Ga", "Ga", "As", "As", "As", "As", "As", "In", "In", "In", "In", "In", "As", "As", "As", "As", "As", "Ga", "Ga", "Ga", "Ga", "Ga", "As", "As", "As", "As", "As", "In", "In", "In", "In", "In", "As", "As", "As", "As", "As", "Ga", "Ga", "Ga", "Ga", "Ga", "As", "As", "As", "As", "As", "In", "In", "In", "In", "In", "As", "As", "As", "As", "As", "Ga", "Na", "Ga", "Na", "Ga", "Na", "Na", "As", "As", "Na", "Na", "As", "Ga", "As", "As", "As", "Na", "Na", "Na", "Na", "Na", "Na", "Na", "Na", "Na", "Na", "Na", "Na", "Na", "Na", "Na", "Na", "Na", "Na", "Na"], "cartesian_positions_angstrom": [[-1.842, 2.089, -15.28], [-2.781, 8.208, -14.7], [-3.068, 11.187, -15.048], [-5.694, 9.023, -14.673], [1.791, 7.684, -14.393], [-4.054, 5.474, -13.922], [-0.79, 6.409, -13.243], [-0.326, 10.176, -13.146], [0.586, 2.312, -13.181], [-1.942, 3.63, -12.847], [-3.241, 8.526, -12.142], [-6.139, 4.289, -12.138], [-4.527, 11.516, -12.346], [1.115, 7.981, -11.906], [-5.896, 8.342, -11.857], [-0.289, 4.403, -10.717], [-3.583, 4.601, -10.78], [-2.112, 1.846, -10.705], [-2.12, 10.638, -10.371], [-6.178, 6.257, -10.187], [2.076, 6.189, -10.072], [-1.972, 7.846, -9.461], [-4.104, 2.086, -8.834], [-0.121, 2.064, -8.826], [-4.086, 10.451, -8.624], [-4.089, 6.241, -8.648], [-0.056, 6.18, -8.613], [-4.159, 4.174, -7.312], [-4.196, 8.284, -7.244], [0.011, 0.061, -7.302], [-0.036, 4.134, -7.279], [0.086, 8.288, -7.286], [-6.228, 4.158, -5.94], [2.044, 4.144, -5.916], [2.116, 8.328, -5.92], [-2.1, 4.134, -5.922], [-2.048, 8.32, -5.949], [-2.077, 10.385, -4.323], [-6.231, 6.231, -4.323], [2.077, 6.231, -4.323], [-2.077, 2.077, -4.323], [-2.077, 6.231, -4.323], [-4.154, 2.077, -2.726], [-4.154, 6.231, -2.726], [-4.154, 10.385, -2.726], [0.0, 2.077, -2.726], [0.0, 6.231, -2.726], [-4.154, 4.154, -1.363], [-4.154, 8.308, -1.363], [0.0, 0.0, -1.363], [0.0, 4.154, -1.363], [0.0, 8.308, -1.363], [-6.231, 4.154, 0.0], [2.077, 4.154, 0.0], [2.077, 8.308, 0.0], [-2.077, 4.154, 0.0], [-2.077, 8.308, 0.0], [-2.077, 10.385, 1.597], [-6.231, 6.231, 1.597], [2.077, 6.231, 1.597], [-2.077, 2.077, 1.597], [-2.077, 6.231, 1.597], [-4.154, 2.077, 3.195], [-4.154, 6.231, 3.195], [-4.154, 10.385, 3.195], [0.0, 2.077, 3.195], [0.0, 6.231, 3.195], [-4.154, 4.154, 4.557], [-4.154, 8.308, 4.557], [0.0, 0.0, 4.557], [0.0, 4.154, 4.557], [0.0, 8.308, 4.557], [-6.219, 4.105, 5.922], [2.091, 4.127, 5.914], [2.058, 8.331, 5.951], [-2.092, 4.197, 5.896], [-2.066, 8.311, 5.96], [-6.27, 6.185, 7.486], [-2.192, 2.173, 7.499], [2.042, 6.195, 7.493], [-1.983, 6.216, 7.545], [-2.029, 10.387, 7.588], [-0.076, 1.947, 8.977], [-4.13, 6.145, 9.196], [-4.157, 10.41, 9.188], [0.045, 6.241, 9.237], [0.01, 10.385, 9.326], [-4.818, 8.298, 10.074], [2.183, 8.289, 10.119], [0.017, 4.007, 10.225], [-1.641, 8.295, 10.317], [-4.019, 4.092, 10.711], [-7.187, 5.343, 11.266], [-3.177, 10.69, 11.896], [1.963, 3.997, 11.898], [-1.819, 4.103, 11.917], [-3.84, 6.644, 12.408], [0.343, 6.534, 12.343], [-5.295, 4.265, 13.026], [-2.466, 1.883, 12.754], [2.952, 8.252, 13.131], [-1.919, 8.477, 13.454], [-0.456, 10.423, 13.954], [0.285, 2.677, 13.857], [-5.124, 9.502, 14.11], [-2.547, 4.952, 14.66], [-7.311, 3.775, 15.092], [0.324, 4.92, 17.112], [-2.262, 8.568, 16.329], [1.056, 8.154, 15.303], [-4.214, 2.9, 16.859], [-5.391, 6.655, 16.454], [-5.009, 10.424, 18.119], [0.427, 7.797, 19.4], [-6.518, 4.342, 18.853], [-0.973, 1.884, 17.732], [-2.63, 5.877, 18.65], [-2.442, 9.562, 20.266], [3.559, 9.1, 21.346], [-3.432, 2.97, 20.316], [-5.51, 7.32, 20.23], [-0.136, 4.21, 21.251]]}, "structure_relaxed_in_r2scan": {"lattice_angstrom": [[4.154, 8.308, 0.0], [-8.308, 4.154, 0.0], [0.305, -4.435, 37.599]], "species": ["Na", "As", "Na", "Na", "As", "Na", "Na", "Na", "Na", "As", "In", "As", "Na", "As", "As", "Na", "Na", "In", "In", "In", "In", "Na", "As", "As", "As", "As", "As", "Ga", "Ga", "Ga", "Ga", "Ga", "As", "As", "As", "As", "As", "In", "In", "In", "In", "In", "As", "As", "As", "As", "As", "Ga", "Ga", "Ga", "Ga", "Ga", "As", "As", "As", "As", "As", "In", "In", "In", "In", "In", "As", "As", "As", "As", "As", "Ga", "Ga", "Ga", "Ga", "Ga", "As", "As", "As", "As", "As", "In", "In", "In", "In", "In", "As", "As", "As", "As", "As", "Ga", "Na", "Ga", "Na", "Ga", "Na", "Na", "As", "As", "Na", "Na", "As", "Ga", "As", "As", "As", "Na", "Na", "Na", "Na", "Na", "Na", "Na", "Na", "Na", "Na", "Na", "Na", "Na", "Na", "Na", "Na", "Na", "Na", "Na"], "cartesian_positions_angstrom": [[-1.846, 2.094, -15.325], [-2.76, 8.232, -14.685], [-3.039, 11.202, -15.15], [-5.706, 9.022, -14.708], [1.748, 7.694, -14.35], [-4.073, 5.464, -14.012], [-0.803, 6.403, -13.284], [-0.317, 10.157, -13.191], [0.615, 2.318, -13.258], [-1.933, 3.599, -12.847], [-3.229, 8.514, -12.162], [-6.134, 4.322, -12.087], [-4.524, 11.524, -12.381], [1.093, 7.968, -11.868], [-5.892, 8.34, -11.825], [-0.289, 4.413, -10.728], [-3.569, 4.644, -10.822], [-2.126, 1.857, -10.711], [-2.118, 10.617, -10.389], [-6.19, 6.248, -10.175], [2.09, 6.185, -10.068], [-1.953, 7.802, -9.51], [-4.109, 2.083, -8.803], [-0.129, 2.068, -8.782], [-4.074, 10.44, -8.601], [-4.088, 6.234, -8.623], [-0.04, 6.168, -8.577], [-4.169, 4.162, -7.311], [-4.195, 8.283, -7.245], [0.012, 0.053, -7.299], [-0.036, 4.119, -7.267], [0.089, 8.289, -7.285], [-6.233, 4.157, -5.926], [2.048, 4.143, -5.905], [2.117, 8.328, -5.908], [-2.107, 4.135, -5.912], [-2.048, 8.317, -5.939], [-2.077, 10.385, -4.323], [-6.231, 6.231, -4.323], [2.077, 6.231, -4.323], [-2.077, 2.077, -4.323], [-2.077, 6.231, -4.323], [-4.154, 2.077, -2.726], [-4.154, 6.231, -2.726], [-4.154, 10.385, -2.726], [0.0, 2.077, -2.726], [0.0, 6.231, -2.726], [-4.154, 4.154, -1.363], [-4.154, 8.308, -1.363], [0.0, 0.0, -1.363], [0.0, 4.154, -1.363], [0.0, 8.308, -1.363], [-6.231, 4.154, 0.0], [2.077, 4.154, 0.0], [2.077, 8.308, 0.0], [-2.077, 4.154, 0.0], [-2.077, 8.308, 0.0], [-2.077, 10.385, 1.597], [-6.231, 6.231, 1.597], [2.077, 6.231, 1.597], [-2.077, 2.077, 1.597], [-2.077, 6.231, 1.597], [-4.154, 2.077, 3.195], [-4.154, 6.231, 3.195], [-4.154, 10.385, 3.195], [0.0, 2.077, 3.195], [0.0, 6.231, 3.195], [-4.154, 4.154, 4.557], [-4.154, 8.308, 4.557], [0.0, 0.0, 4.557], [0.0, 4.154, 4.557], [0.0, 8.308, 4.557], [-6.218, 4.116, 5.909], [2.09, 4.13, 5.905], [2.061, 8.328, 5.936], [-2.088, 4.196, 5.887], [-2.068, 8.315, 5.943], [-6.262, 6.19, 7.492], [-2.181, 2.167, 7.495], [2.038, 6.197, 7.493], [-1.991, 6.22, 7.543], [-2.025, 10.39, 7.574], [-0.063, 1.945, 8.972], [-4.125, 6.144, 9.185], [-4.153, 10.426, 9.156], [0.041, 6.243, 9.216], [0.016, 10.376, 9.283], [-4.845, 8.313, 10.037], [2.171, 8.296, 10.122], [0.02, 4.01, 10.229], [-1.626, 8.297, 10.342], [-4.037, 4.066, 10.704], [-7.254, 5.354, 11.329], [-3.218, 10.683, 11.912], [1.964, 4.012, 11.868], [-1.828, 4.116, 11.892], [-3.844, 6.638, 12.377], [0.334, 6.528, 12.363], [-5.289, 4.251, 12.961], [-2.467, 1.907, 12.772], [2.928, 8.262, 13.062], [-1.918, 8.487, 13.4], [-0.482, 10.435, 13.969], [0.288, 2.744, 13.94], [-5.171, 9.48, 14.191], [-2.505, 4.996, 14.684], [-7.323, 3.796, 15.106], [0.318, 4.927, 17.102], [-2.265, 8.55, 16.302], [1.084, 8.128, 15.326], [-4.2, 2.912, 16.874], [-5.409, 6.669, 16.51], [-4.989, 10.431, 18.069], [0.439, 7.782, 19.423], [-6.486, 4.326, 18.888], [-0.972, 1.856, 17.735], [-2.63, 5.857, 18.689], [-2.45, 9.529, 20.304], [3.578, 9.091, 21.329], [-3.469, 2.954, 20.386], [-5.51, 7.307, 20.279], [-0.159, 4.245, 21.25]]}}, {"contact_face": "(100)", "contact_strains_percent": [-1.6, -1.6], "area_angstrom2": 69.0, "formula": "As36Ga16In16Na30", "electron_barrier_eV": -0.11, "hole_barrier_eV": 0.63, "interface_energy_J_per_m2": -0.69, "rough_electron_barriers_at_the_semiconductors_upper_and_lower_faces_from_the_field_in_its_middle_eV": [-0.48, 0.27], "k_mesh": [4, 4, 1], "largest_force_eV_per_angstrom": 0.079, "relaxation_settled": true, "thickest_mixed_layer_angstrom": 4.6, "contact_atoms": 30, "contact_atoms_over_3.6_angstrom_from_the_semiconductors": 7, "structure_from_the_learned_potential": {"lattice_angstrom": [[8.308, 0.0, 0.0], [0.0, 8.308, 0.0], [1.293, 1.741, 38.225]], "species": ["As", "Na", "Na", "Na", "Na", "Na", "Na", "As", "As", "As", "Na", "Na", "In", "In", "In", "In", "As", "As", "As", "As", "Ga", "Ga", "Ga", "Ga", "As", "As", "As", "As", "In", "In", "In", "In", "As", "As", "As", "As", "Ga", "Ga", "Ga", "Ga", "As", "As", "As", "As", "In", "In", "In", "In", "As", "As", "As", "As", "Ga", "Ga", "Ga", "Ga", "As", "As", "As", "As", "In", "In", "In", "In", "As", "As", "As", "As", "Ga", "Ga", "Ga", "Ga", "Na", "Na", "As", "As", "As", "As", "Na", "Na", "Na", "Na", "Na", "Na", "Na", "Na", "Na", "Na", "Na", "Na", "Na", "Na", "Na", "Na", "Na", "Na", "Na", "Na"], "cartesian_positions_angstrom": [[0.707, 2.13, -15.402], [-0.068, 7.644, -13.933], [4.973, 6.486, -13.622], [6.444, 2.074, -13.891], [2.503, 1.007, -13.29], [0.67, 3.914, -12.869], [3.703, 4.005, -12.248], [2.208, 6.421, -12.827], [6.376, 4.24, -12.084], [6.219, 0.054, -11.938], [0.489, -0.111, -10.8], [3.695, 8.174, -10.707], [6.249, 2.215, -10.354], [6.234, 6.176, -10.329], [2.011, 5.401, -10.208], [2.037, 2.506, -10.304], [-0.008, 6.222, -8.675], [8.306, 2.111, -8.668], [4.146, 2.112, -8.7], [4.128, 6.185, -8.692], [0.018, 0.021, -7.292], [8.292, 4.16, -7.264], [4.157, 0.01, -7.318], [4.172, 4.143, -7.273], [6.235, 8.304, -5.941], [6.23, 4.152, -5.906], [2.092, 0.002, -5.93], [2.08, 4.157, -5.925], [6.231, 6.231, -4.323], [6.231, 2.077, -4.323], [2.077, 6.231, -4.323], [2.077, 2.077, -4.323], [0.0, 6.231, -2.726], [8.308, 2.077, -2.726], [4.154, 6.231, -2.726], [4.154, 2.077, -2.726], [0.0, 0.0, -1.363], [8.308, 4.154, -1.363], [4.154, 0.0, -1.363], [4.154, 4.154, -1.363], [6.231, 8.308, 0.0], [6.231, 4.154, 0.0], [2.077, 0.0, 0.0], [2.077, 4.154, 0.0], [6.231, 6.231, 1.597], [6.231, 2.077, 1.597], [2.077, 6.231, 1.597], [2.077, 2.077, 1.597], [0.0, 6.231, 3.195], [8.308, 2.077, 3.195], [4.154, 6.231, 3.195], [4.154, 2.077, 3.195], [0.0, 0.0, 4.557], [8.308, 4.154, 4.557], [4.154, 0.0, 4.557], [4.154, 4.154, 4.557], [6.232, 8.322, 5.942], [6.232, 4.129, 5.942], [2.077, -0.023, 5.941], [2.078, 4.167, 5.942], [6.229, 6.226, 7.487], [2.075, 2.071, 7.487], [6.23, 2.071, 7.552], [2.076, 6.226, 7.552], [0.066, 2.064, 9.179], [4.084, 2.065, 9.18], [8.24, 6.221, 9.178], [4.22, 6.221, 9.179], [8.305, 4.143, 10.679], [4.152, 4.142, 10.681], [4.15, 8.296, 10.684], [-0.002, 8.295, 10.685], [6.228, 2.063, 10.727], [2.074, 6.219, 10.728], [6.228, 4.24, 12.225], [2.074, 4.047, 12.233], [2.073, 0.081, 12.236], [6.229, 8.201, 12.236], [8.254, 6.215, 13.032], [4.198, 6.218, 13.033], [0.049, 2.065, 13.018], [4.094, 2.063, 13.021], [2.059, 4.142, 15.244], [2.047, 8.275, 15.249], [6.223, 4.058, 15.207], [6.232, 0.042, 15.237], [4.195, 6.194, 17.39], [4.169, 2.084, 17.58], [-0.042, 6.156, 17.486], [-0.03, 2.1, 17.567], [2.119, 8.145, 19.524], [2.228, 4.361, 19.933], [6.157, 8.094, 19.887], [6.114, 4.317, 19.825], [0.099, 2.128, 21.371], [0.194, 6.166, 22.178], [4.022, 2.022, 21.773], [3.733, 6.354, 22.72]]}, "structure_relaxed_in_r2scan": {"lattice_angstrom": [[8.308, 0.0, 0.0], [0.0, 8.308, 0.0], [1.315, 1.733, 38.317]], "species": ["As", "Na", "Na", "Na", "Na", "Na", "Na", "As", "As", "As", "Na", "Na", "In", "In", "In", "In", "As", "As", "As", "As", "Ga", "Ga", "Ga", "Ga", "As", "As", "As", "As", "In", "In", "In", "In", "As", "As", "As", "As", "Ga", "Ga", "Ga", "Ga", "As", "As", "As", "As", "In", "In", "In", "In", "As", "As", "As", "As", "Ga", "Ga", "Ga", "Ga", "As", "As", "As", "As", "In", "In", "In", "In", "As", "As", "As", "As", "Ga", "Ga", "Ga", "Ga", "Na", "Na", "As", "As", "As", "As", "Na", "Na", "Na", "Na", "Na", "Na", "Na", "Na", "Na", "Na", "Na", "Na", "Na", "Na", "Na", "Na", "Na", "Na", "Na", "Na"], "cartesian_positions_angstrom": [[0.7, 2.144, -15.388], [-0.071, 7.609, -13.999], [4.971, 6.484, -13.667], [6.484, 2.071, -13.881], [2.465, 1.005, -13.337], [0.659, 3.932, -12.933], [3.705, 3.966, -12.32], [2.216, 6.416, -12.832], [6.385, 4.23, -12.019], [6.231, 0.047, -11.921], [0.502, -0.148, -10.846], [3.686, 8.155, -10.759], [6.238, 2.195, -10.337], [6.224, 6.187, -10.314], [2.019, 5.362, -10.232], [2.039, 2.47, -10.348], [0.001, 6.22, -8.663], [8.306, 2.102, -8.654], [4.142, 2.11, -8.669], [4.117, 6.196, -8.674], [0.011, 0.017, -7.297], [8.288, 4.15, -7.27], [4.162, 0.009, -7.317], [4.18, 4.142, -7.27], [6.235, 8.305, -5.926], [6.233, 4.161, -5.888], [2.089, 0.001, -5.922], [2.079, 4.156, -5.919], [6.231, 6.231, -4.323], [6.231, 2.077, -4.323], [2.077, 6.231, -4.323], [2.077, 2.077, -4.323], [0.0, 6.231, -2.726], [8.308, 2.077, -2.726], [4.154, 6.231, -2.726], [4.154, 2.077, -2.726], [0.0, 0.0, -1.363], [8.308, 4.154, -1.363], [4.154, 0.0, -1.363], [4.154, 4.154, -1.363], [6.231, 8.308, 0.0], [6.231, 4.154, 0.0], [2.077, 0.0, 0.0], [2.077, 4.154, 0.0], [6.231, 6.231, 1.597], [6.231, 2.077, 1.597], [2.077, 6.231, 1.597], [2.077, 2.077, 1.597], [0.0, 6.231, 3.195], [8.308, 2.077, 3.195], [4.154, 6.231, 3.195], [4.154, 2.077, 3.195], [0.0, 0.0, 4.557], [8.308, 4.154, 4.557], [4.154, 0.0, 4.557], [4.154, 4.154, 4.557], [6.231, 8.323, 5.928], [6.23, 4.13, 5.929], [2.077, -0.022, 5.928], [2.077, 4.169, 5.931], [6.229, 6.227, 7.487], [2.075, 2.072, 7.491], [6.229, 2.071, 7.56], [2.075, 6.229, 7.56], [0.063, 2.067, 9.158], [4.086, 2.065, 9.16], [8.239, 6.226, 9.156], [4.219, 6.227, 9.157], [8.304, 4.145, 10.685], [4.152, 4.145, 10.686], [4.147, 8.297, 10.694], [0.002, 8.297, 10.691], [6.229, 2.062, 10.735], [2.074, 6.221, 10.73], [6.227, 4.272, 12.189], [2.074, 4.015, 12.188], [2.071, 0.11, 12.206], [6.231, 8.165, 12.2], [8.299, 6.211, 13.144], [4.156, 6.219, 13.15], [0.016, 2.069, 13.132], [4.13, 2.062, 13.138], [2.063, 4.122, 15.278], [2.067, 8.306, 15.277], [6.232, 4.082, 15.23], [6.228, 0.037, 15.274], [4.18, 6.182, 17.36], [4.163, 2.101, 17.555], [-0.031, 6.132, 17.475], [-0.024, 2.128, 17.551], [2.121, 8.132, 19.527], [2.258, 4.366, 19.98], [6.16, 8.105, 19.967], [6.085, 4.328, 19.825], [0.134, 2.178, 21.375], [0.198, 6.125, 22.093], [3.96, 2.008, 21.771], [3.718, 6.37, 22.695]]}}, {"contact_face": "(110)", "contact_strains_percent": [-0.6, -1.6], "area_angstrom2": 86.3, "formula": "As44Ga19In20Na36", "electron_barrier_eV": -0.43, "hole_barrier_eV": 0.95, "interface_energy_J_per_m2": -0.65, "rough_electron_barriers_at_the_semiconductors_upper_and_lower_faces_from_the_field_in_its_middle_eV": [-0.72, -0.14], "k_mesh": [6, 2, 1], "largest_force_eV_per_angstrom": 0.077, "relaxation_settled": true, "thickest_mixed_layer_angstrom": 5.6, "contact_atoms": 36, "contact_atoms_over_3.6_angstrom_from_the_semiconductors": 5, "structure_from_the_learned_potential": {"lattice_angstrom": [[4.154, 4.154, 0.0], [-12.462, 8.308, 0.0], [2.395, -3.508, 36.722]], "species": ["As", "As", "As", "As", "Na", "Na", "Na", "Na", "Na", "Na", "In", "In", "In", "In", "Na", "In", "Na", "As", "As", "As", "As", "As", "Ga", "Ga", "Ga", "Ga", "Ga", "As", "As", "As", "As", "As", "In", "In", "In", "In", "In", "As", "As", "As", "As", "As", "Ga", "Ga", "Ga", "Ga", "Ga", "As", "As", "As", "As", "As", "In", "In", "In", "In", "In", "As", "As", "As", "As", "As", "Ga", "Ga", "Ga", "Ga", "Ga", "As", "As", "As", "As", "As", "In", "In", "In", "In", "In", "As", "As", "As", "As", "As", "Ga", "Ga", "Na", "Na", "Ga", "Ga", "As", "As", "As", "Na", "Na", "Na", "Na", "Na", "As", "As", "Na", "Na", "Na", "Na", "Na", "Na", "Na", "Na", "Na", "Na", "Na", "Na", "Na", "Na", "Na", "Na", "Na", "Na", "Na", "Na", "Na"], "cartesian_positions_angstrom": [[-3.034, 6.589, -15.22], [-10.387, 8.603, -13.308], [-2.346, 2.954, -12.586], [-5.83, 10.198, -13.063], [-0.919, 5.888, -13.109], [-7.562, 7.721, -12.743], [-3.499, 8.426, -12.869], [-8.478, 10.928, -12.083], [0.366, 2.343, -12.197], [-4.11, 5.223, -12.521], [1.83, 5.55, -10.487], [-5.943, 9.128, -10.427], [-6.154, 6.156, -10.293], [-2.09, 7.147, -10.463], [-10.115, 8.14, -10.158], [2.069, 2.909, -9.683], [-2.099, 4.26, -9.68], [-0.065, 6.296, -8.754], [-0.163, 2.038, -8.754], [-8.109, 10.334, -8.834], [-4.074, 6.289, -8.676], [-8.309, 6.172, -8.74], [-8.304, 8.281, -7.318], [-4.151, 4.213, -7.267], [-4.141, 8.316, -7.264], [0.035, -0.012, -7.31], [-0.026, 4.209, -7.286], [-10.371, 8.316, -5.946], [-6.218, 4.16, -5.918], [-6.242, 8.306, -5.939], [2.088, 4.142, -5.969], [-2.076, 4.15, -5.912], [-6.231, 10.385, -4.323], [-2.077, 6.231, -4.323], [-6.231, 6.231, -4.323], [-10.385, 10.385, -4.323], [-2.077, 2.077, -4.323], [-8.308, 6.231, -2.726], [0.0, 6.231, -2.726], [-4.154, 6.231, -2.726], [-8.308, 10.385, -2.726], [0.0, 2.077, -2.726], [-8.308, 8.308, -1.363], [-4.154, 4.154, -1.363], [-4.154, 8.308, -1.363], [0.0, 0.0, -1.363], [0.0, 4.154, -1.363], [-10.385, 8.308, 0.0], [-6.231, 4.154, 0.0], [-6.231, 8.308, 0.0], [2.077, 4.154, 0.0], [-2.077, 4.154, 0.0], [-6.231, 10.385, 1.597], [-2.077, 6.231, 1.597], [-6.231, 6.231, 1.597], [-10.385, 10.385, 1.597], [-2.077, 2.077, 1.597], [-8.308, 6.231, 3.195], [0.0, 6.231, 3.195], [-4.154, 6.231, 3.195], [-8.308, 10.385, 3.195], [0.0, 2.077, 3.195], [-8.308, 8.308, 4.557], [-4.154, 4.154, 4.557], [-4.154, 8.308, 4.557], [0.0, 0.0, 4.557], [0.0, 4.154, 4.557], [-10.391, 8.314, 5.948], [-6.233, 4.155, 5.934], [-6.22, 8.312, 5.944], [2.085, 4.133, 5.945], [-2.088, 4.14, 5.941], [2.075, 2.072, 7.538], [-6.232, 10.389, 7.525], [-2.08, 2.056, 7.516], [-6.189, 6.228, 7.518], [-2.14, 6.23, 7.507], [-8.248, 6.253, 9.189], [-0.063, 6.188, 9.16], [-4.16, 6.204, 9.19], [-8.28, 10.423, 9.257], [-0.04, 2.029, 9.252], [-7.474, 8.368, 10.217], [-0.858, 4.112, 10.175], [2.204, 3.98, 10.43], [-10.519, 8.372, 10.301], [-3.979, 8.296, 10.568], [-4.335, 4.09, 10.57], [-5.983, 8.548, 12.088], [-2.319, 3.881, 12.06], [-2.073, 8.254, 12.143], [-0.278, 1.839, 12.267], [-7.923, 10.718, 12.527], [-0.164, 5.837, 12.664], [-8.044, 6.473, 12.474], [-4.16, 6.182, 12.653], [1.922, 3.341, 13.521], [-10.189, 9.021, 13.259], [-9.774, 6.977, 15.349], [-9.238, 10.194, 15.775], [-0.005, 0.993, 15.1], [1.025, 4.397, 16.149], [-2.411, 4.005, 15.122], [-6.418, 3.989, 15.032], [-6.272, 7.826, 15.081], [-11.34, 7.8, 18.263], [1.86, 2.631, 19.62], [-1.298, 2.747, 18.573], [-0.956, 6.611, 18.003], [-4.517, 5.93, 17.876], [-8.106, 5.219, 17.894], [-7.506, 8.635, 18.639], [0.087, 0.325, 21.449], [0.863, 5.597, 21.065], [-2.867, 4.864, 21.064], [-6.596, 4.023, 20.952], [-5.556, 7.148, 21.522], [-9.169, 6.544, 21.056], [-7.936, 9.592, 22.406]]}, "structure_relaxed_in_r2scan": {"lattice_angstrom": [[4.154, 4.154, 0.0], [-12.462, 8.308, 0.0], [2.352, -3.385, 36.679]], "species": ["As", "As", "As", "As", "Na", "Na", "Na", "Na", "Na", "Na", "In", "In", "In", "In", "Na", "In", "Na", "As", "As", "As", "As", "As", "Ga", "Ga", "Ga", "Ga", "Ga", "As", "As", "As", "As", "As", "In", "In", "In", "In", "In", "As", "As", "As", "As", "As", "Ga", "Ga", "Ga", "Ga", "Ga", "As", "As", "As", "As", "As", "In", "In", "In", "In", "In", "As", "As", "As", "As", "As", "Ga", "Ga", "Ga", "Ga", "Ga", "As", "As", "As", "As", "As", "In", "In", "In", "In", "In", "As", "As", "As", "As", "As", "Ga", "Ga", "Na", "Na", "Ga", "Ga", "As", "As", "As", "Na", "Na", "Na", "Na", "Na", "As", "As", "Na", "Na", "Na", "Na", "Na", "Na", "Na", "Na", "Na", "Na", "Na", "Na", "Na", "Na", "Na", "Na", "Na", "Na", "Na", "Na", "Na"], "cartesian_positions_angstrom": [[-2.945, 6.422, -15.222], [-10.316, 8.332, -13.231], [-2.397, 2.91, -12.433], [-5.804, 9.904, -13.13], [-0.907, 5.764, -12.987], [-7.559, 7.517, -12.744], [-3.424, 8.312, -12.893], [-8.44, 10.648, -12.276], [0.258, 2.014, -12.371], [-4.083, 5.19, -12.544], [1.925, 5.588, -10.236], [-6.019, 9.131, -10.382], [-6.114, 6.159, -10.274], [-2.097, 7.155, -10.39], [-10.204, 8.132, -10.146], [2.051, 2.848, -10.163], [-2.104, 4.28, -9.626], [-0.1, 6.329, -8.638], [-0.046, 2.115, -8.689], [-8.186, 10.368, -8.845], [-4.063, 6.293, -8.571], [-8.311, 6.169, -8.725], [-8.324, 8.31, -7.355], [-4.169, 4.225, -7.205], [-4.182, 8.335, -7.233], [0.053, -0.012, -7.348], [0.003, 4.194, -7.252], [-10.367, 8.318, -5.934], [-6.251, 4.171, -5.885], [-6.28, 8.312, -5.921], [2.117, 4.152, -5.95], [-2.072, 4.154, -5.882], [-6.231, 10.385, -4.323], [-2.077, 6.231, -4.323], [-6.231, 6.231, -4.323], [-10.385, 10.385, -4.323], [-2.077, 2.077, -4.323], [-8.308, 6.231, -2.726], [0.0, 6.231, -2.726], [-4.154, 6.231, -2.726], [-8.308, 10.385, -2.726], [0.0, 2.077, -2.726], [-8.308, 8.308, -1.363], [-4.154, 4.154, -1.363], [-4.154, 8.308, -1.363], [0.0, 0.0, -1.363], [0.0, 4.154, -1.363], [-10.385, 8.308, 0.0], [-6.231, 4.154, 0.0], [-6.231, 8.308, 0.0], [2.077, 4.154, 0.0], [-2.077, 4.154, 0.0], [-6.231, 10.385, 1.597], [-2.077, 6.231, 1.597], [-6.231, 6.231, 1.597], [-10.385, 10.385, 1.597], [-2.077, 2.077, 1.597], [-8.308, 6.231, 3.195], [0.0, 6.231, 3.195], [-4.154, 6.231, 3.195], [-8.308, 10.385, 3.195], [0.0, 2.077, 3.195], [-8.308, 8.308, 4.557], [-4.154, 4.154, 4.557], [-4.154, 8.308, 4.557], [0.0, 0.0, 4.557], [0.0, 4.154, 4.557], [-10.392, 8.316, 5.934], [-6.234, 4.158, 5.922], [-6.224, 8.311, 5.928], [2.084, 4.137, 5.929], [-2.085, 4.143, 5.926], [2.072, 2.077, 7.542], [-6.239, 10.387, 7.524], [-2.07, 2.059, 7.518], [-6.2, 6.234, 7.526], [-2.126, 6.228, 7.51], [-8.27, 6.248, 9.173], [-0.04, 6.209, 9.14], [-4.158, 6.208, 9.167], [-8.282, 10.438, 9.233], [-0.039, 2.033, 9.238], [-7.491, 8.379, 10.232], [-0.882, 4.129, 10.152], [2.216, 3.971, 10.474], [-10.543, 8.37, 10.311], [-3.988, 8.3, 10.557], [-4.32, 4.1, 10.561], [-5.958, 8.538, 12.066], [-2.33, 3.89, 12.039], [-2.071, 8.258, 12.078], [-0.312, 1.832, 12.311], [-7.847, 10.725, 12.611], [-0.16, 5.824, 12.746], [-8.047, 6.502, 12.54], [-4.162, 6.186, 12.723], [1.955, 3.339, 13.45], [-10.16, 9.017, 13.188], [-9.695, 7.051, 15.413], [-9.161, 10.206, 15.764], [0.071, 1.018, 15.143], [1.048, 4.391, 16.092], [-2.531, 4.071, 15.173], [-6.421, 4.039, 14.998], [-6.163, 7.853, 15.164], [-11.249, 7.76, 18.293], [1.92, 2.554, 19.644], [-1.245, 2.762, 18.542], [-1.035, 6.652, 17.928], [-4.604, 5.979, 17.875], [-8.125, 5.221, 17.862], [-7.494, 8.601, 18.631], [0.205, 0.276, 21.524], [0.879, 5.559, 20.925], [-2.824, 4.827, 20.999], [-6.568, 4.021, 20.899], [-5.511, 7.167, 21.38], [-9.102, 6.432, 21.003], [-8.067, 9.556, 22.559]]}}], "notes_on_the_results": {"notes": ["in cells 1, 2, 3 and 4 the two interfaces together are rich in the semiconductor's anions, as the search could choose among a face's endings and add atoms; a real contact with fewer to draw on could have another barrier", "in cell 1 none of the contact's atoms is clear of the semiconductor's, so the Fermi level is the reacted layer's, which needn't be a metal", "at electron barriers under 0.17 eV the Fermi level is inside r²SCAN's own conduction band, whose electrons may hold the barrier up", "in all of its cells the two crystals have mixed, so the interface isn't abrupt: the barrier there is that of the mixed layer found, and not of the contact's own crystal and face, and the interface energy includes the heat of that reaction, as far as this thin cell and short search let it go", "the search could add or remove atoms at the chemical potentials given, as if from a reservoir, and the interface energy includes what that gained; had the two crystals been their only source, with pure elements left over or the alloy's proportions shifted, the same cells would give −0.55 J/m², or less if those elements reacted in turn", "in cells 1, 2 and 4 the thin contact has sheared, changed its structure or lost its order, as most atoms in its middle have left its crystal's sites, and the interface energy includes what that gained", "along (001) this ordered alloy is a stack of pure planes, and the search tried only three of each face's four endings, so which parent compound's layer meets the contact, and a surplus of up to a plane, may come from that limit or from only a slight preference", "the calculated gap is 0.2 to 0.4 eV narrower than the measured one"]}, "run_times": ["structure search with the learned potential PET-MAD, 5 runs (98 to 138 atoms): 248 to 1,056 s each on 16 vCPUs (AMD EPYC, Intel Xeon).", "r²SCAN relaxation in our DFT code, 4 runs (98 to 138 atoms): 130 to 350 s each on 16 vCPUs (AMD EPYC).", "r²SCAN single point in our DFT code (138 atoms): 801 s on 16 vCPUs (AMD EPYC).", "r²SCAN single point in our DFT code, 3 runs (98 to 122 atoms): 120 to 277 s each on 16 vCPUs (AMD EPYC)."]}